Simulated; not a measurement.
{"formula": "Ba4Th3PuN8", "space_group": "R-3m", "property": "plasma frequency and Fermi velocity", "method": {"name": "r²SCAN", "program": "The DFT code and BoltzTraP2 26.3.1", "known_error": "In our tests on 28 metals, its plasma frequencies missed the measured ones by 13% in the median and were mostly too high, most of all in the magnets Fe and FeSn, at 1.7 and 2.6 times the measured."}, "notes": ["In reality an actinide's 5f bands are much changed by spin–orbit coupling and by correlation, which are left out, so these figures are only a rough guide wherever those bands reach the Fermi level.", "These are the figures of the magnetic order that is given, and can change much with that order.", "The remaining notes are on the crystal's structure and ground state.", "A partly filled 5f shell has several states in r²SCAN, and a calculation can end in one that is up to 0.1 eV per atom above the lowest, with another gap and another ranking of the magnetic orders. In our tests, r²SCAN's volumes for metals with moments on plutonium ran from 6% too small to 10% too large.", "The ground state's moments on plutonium are the spins alone, without the orbital moments that spin–orbit coupling brings. The real moments on plutonium, and their order, may be quite different, and in many such metals they vanish.", "DFT can miss strong correlation in the 5f bands of plutonium, so the real states at the Fermi level may be quite different.", "r²SCAN can give a metal moments that are too large, or that the real one lacks, and can choose the wrong order."], "caution": "Some of these results are doubtful; see the notes after them.", "values": {"plasma_frequency_eV": null, "rms_fermi_velocity_1e5_m_per_s": null, "resistivity_times_mean_free_path_1e-16_ohm_m2": null, "spin_polarisation_of_current_percent": null}, "structure": {"cell": {"a": 7.488, "c": 19.243}, "sites": [["Ba", "3a", 0, 0, 0], ["Ba", "9e", 0.5, 0, 0], ["Th", "9d", 0.5, 0, 0.5], ["Pu", "3b", 0, 0, 0.5], ["N", "6c", 0, 0, 0.231], ["N", "18h", 0.1631, 0.8369, 0.5642]], "relaxed_in": "r²SCAN", "starting_structure": "a calculated one from the Alexandria database"}, "ground_state": {"method": "r²SCAN", "program": "dft", "energy_above_hull_meV_per_atom": 47, "magnetic_order": "ferromagnetic", "kind_of_order_is_decided_in_this_method": false}, "notes_on_the_results": {"notes": ["BoltzTraP2 interpolated the bands from 4237 irreducible k-points. The sums over the Fermi surface are at 300 K, without spin–orbit coupling. The plasma frequency is Drude's, unscreened. All electrons are taken to have one mean free path λ, which isn't calculated. Correlations that make electrons heavier are left out. The figures below failed a check, so they are only a guide, and aren't given as values.", "The plasma frequency is 0.21 eV in the ab plane and 0.17 along c, with a root mean square of 0.20. The root-mean-square velocity is 2.19 × 10⁵ m/s.", "The resistivity times λ is 2600 × 10⁻¹⁶ Ω m² in the ab plane and 3600 along c, with a harmonic mean of 2800. A product of over 999 isn't given as a value, since it is only rough, and the k-mesh's noise can make it far too low.", "The mean plasma frequency is 0.19 eV for the majority spin and 0.06 eV for the minority spin, which add in squares. In these sums the two spins have 0.01 and 0.00 states per eV and atom. With one relaxation time, the current's spin polarisation is 82%, in favour of the majority spin.", "With under 0.02 states per eV and atom at the Fermi level the sums are unsure, since the k-meshes may miss or misjudge such small pockets of carriers.", "A plasma frequency under 0.2 eV may be mostly the k-mesh's noise.", "The remaining notes are on the crystal's structure and ground state.", "The magnetic order is undecided, since the lowest states are too close to rank with confidence.", "The ground state's bands, in r²SCAN, touch or overlap only slightly, and that functional can close a real gap."]}, "run_times": {"this_property": ["r²SCAN single point with band energies, 19 runs (16 atoms, 784 k-points, spin-polarised): from 59 s (bands at 320 k-points) to 7.7 min (bands at 605 k-points) on 16 vCPUs, summing to 65 min.", "BoltzTraP2, band interpolation and Boltzmann transport, 5 runs (16 atoms, 16 bands): from 5 s (40 irreducible k-points) to 18 s (1,469 irreducible k-points) on 4 vCPUs (AMD EPYC), summing to 39 s.", "BoltzTraP2, band interpolation and Boltzmann transport (16 atoms, 16 bands, 4,237 irreducible k-points): 78 s on 32 vCPUs (AMD EPYC).", "Together these used 18 vCPU-hours."]}}